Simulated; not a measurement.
{"formula": "MgIn15Bi4", "space_group": "P4/mmm", "property": "electric field gradients and quadrupole couplings", "method": {"name": "r²SCAN+rVV10", "program": "dft", "known_error": "In our tests on 74 crystals, 83 quadrupole couplings of various elements lay typically 10% from the measured ones, and within 25% four times in five, though small ones can be far off."}, "notes": ["The gradients are for atoms at rest. Vzz is the tensor's principal value of largest size. A coupling is the size of eQVzz/h, for the isotope's tabulated quadrupole moment Q (Stone, IAEA, INDC(NDS)-0833, 2021, and for Bi arXiv:2503.19488). A site's number counts its element's sites in the structure's order. The gradients are calculated with harder PAW data than usual, which can change the gradients at elements other than Bi by about a tenth.", "Spin–orbit coupling is left out, which can move the gradients at and beside In and Bi. In our tests it moved some heavy elements' by next to nothing, and Bi's in Bi₂Se₃ by over half."], "caution": "Some of these results are doubtful; see the notes after them.", "values": {"sites": {"Mg": {"Vzz_1e21_V_per_m2": 0.24, "asymmetry": 0.0, "isotope": "25Mg", "quadrupole_coupling_size_MHz": 1.15, "highest_NQR_line_MHz": 0.345}, "In1": {"Vzz_1e21_V_per_m2": 5.51, "asymmetry": 0.0, "isotope": "115In", "quadrupole_coupling_size_MHz": 103, "highest_NQR_line_MHz": 17.1}, "In2": {"Vzz_1e21_V_per_m2": 6.09, "asymmetry": 0.21, "isotope": "115In", "quadrupole_coupling_size_MHz": 114, "highest_NQR_line_MHz": 18.9}, "In3": {"Vzz_1e21_V_per_m2": 1.98, "asymmetry": 0.0, "isotope": "115In", "quadrupole_coupling_size_MHz": 37.0, "highest_NQR_line_MHz": 6.17}, "In4": {"Vzz_1e21_V_per_m2": 6.61, "asymmetry": 0.0, "isotope": "115In", "quadrupole_coupling_size_MHz": 123, "highest_NQR_line_MHz": 20.6}, "In5": {"Vzz_1e21_V_per_m2": 3.62, "asymmetry": 0.08, "isotope": "115In", "quadrupole_coupling_size_MHz": 67.5, "highest_NQR_line_MHz": 11.2}, "In6": {"Vzz_1e21_V_per_m2": 4.78, "asymmetry": 0.01, "isotope": "115In", "quadrupole_coupling_size_MHz": 89.2, "highest_NQR_line_MHz": 14.9}, "Bi1": {"Vzz_1e21_V_per_m2": 15.5, "asymmetry": 0.0, "Vzz_axis": "along c", "isotope": "209Bi", "quadrupole_coupling_size_MHz": 158, "highest_NQR_line_MHz": 26.4}, "Bi2": {"Vzz_1e21_V_per_m2": 11.3, "asymmetry": 0.0, "Vzz_axis": "along c", "isotope": "209Bi", "quadrupole_coupling_size_MHz": 115, "highest_NQR_line_MHz": 19.1}}}, "structure": {"cell": {"a": 4.425, "c": 27.785}, "sites": [["Mg", "1a", 0, 0, 0], ["In", "1c", 0.5, 0.5, 0], ["In", "2e", 0, 0.5, 0.5], ["In", "2h", 0.5, 0.5, 0.1729], ["In", "2h", 0.5, 0.5, 0.3818], ["In", "4i", 0, 0.5, 0.0862], ["In", "4i", 0, 0.5, 0.2941], ["Bi", "2g", 0, 0, 0.2082], ["Bi", "2g", 0, 0, 0.4084]], "relaxed_in": "r²SCAN+rVV10", "starting_structure": "a calculated one from the Alexandria database"}, "ground_state": {"method": "r²SCAN+rVV10", "program": "dft", "energy_above_hull_meV_per_atom": 51, "magnetic_order": "none"}, "notes_on_the_results": {"notes": ["At Bi2, a coarser mesh of k-points changes the gradient by 6%.", "By Löwdin's projections, Bi1's p orbital along the axis of Vzz holds 0.97 electrons, and the two across it 1.05 each on average; Bi2's p orbital along the axis of Vzz holds 0.99 electrons, and the two across it 1.04 each on average. These counts move charge from anions to cations, so they compare only between sites with like neighbours, and to about 0.03 electron. In our tests an imbalance of under 0.2 electron followed the gradient poorly.", "At Mg, In1, In2, In3, In4, In5 and In6, a coarser mesh of k-points may change the gradient by up to a quarter, or by 0.04 × 10²¹ V/m² where it is small.", "The remaining notes are on the crystal's structure and ground state.", "The crystal's relaxation moved far from the starting structure."]}, "run_times": {"this_property": ["r²SCAN+rVV10 single point with electric field gradients, 2 runs (20 atoms, 800 eV cutoff): 30 s (162 k-points) and 3.9 min (400 k-points) on 16 vCPUs.", "r²SCAN+rVV10 single point (20 atoms, 392 k-points): 88 s on 16 vCPUs (Intel Xeon).", "Together these used 94 vCPU-minutes."]}}